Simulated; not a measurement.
{"formula": "CsRbGeTe2Se", "space_group": "C2/m", "property": "orbital make-up of the electronic states", "method": {"name": "r²SCAN+rVV10, with Löwdin's projections of the states", "program": "our DFT code", "known_error": "In our tests on 61 crystals, our DFT code and VASP agreed within 0.05 eV on a centre and 1 point on a share nine times in ten, but another choice of orbitals often changes a share by 10 to 60% of itself, and typically moves a centre by 0.1 eV, or by 0.3 for an early metal's d and 0.7 for a metal's p."}, "notes": ["Our DFT code projects the states on free atoms' orbitals, made orthogonal by Löwdin's method, and our own script averages over energy, so counts and shares are approximate.", "A shell's centre is the mean energy of the middle 80% of its filled states, over all its element's atoms, and its marks are the means around their 10% and 90% points. Its count includes its share of the bonds, so a formally empty shell has one too.", "Energies are from the valence-band top, and states are counted down to −17 eV. A shell may have gaps between its marks, so its centre is a mean and needn't be a level. Weight in a distant band can pull a mark far out, and the centre too.", "The shares of the highest filled and the lowest empty state are means over any states that are degenerate with them. Those within 0.3 eV can differ, since a flatter band nearby can outweigh that state.", "The rest of the states lies in shells that aren't named, such as most elements' outer s, or in no orbital, as between the atoms. Most metals' empty p shells aren't projected on, so their neighbours' counts and shares take in part of that weight.", "The empty d shell of Cs isn't projected on, so the other atoms' shares take in part of that weight.", "These states are calculated without spin–orbit coupling, which would split Cs 5p, Rb 4p, Se 4p and Te 5p.", "The remaining notes are on the crystal's structure and ground state.", "The gap in r²SCAN+rVV10 is typically 20 to 30% too narrow, by our tests.", "With spin–orbit coupling a gap in r²SCAN+rVV10 is usually too narrow, so it needn't be nearer the real one than the gap without."], "structure": {"cell": {"a": 14.941, "b": 7.486, "c": 10.898, "beta": 127.46}, "sites": [["Cs", "4i", 0.2185, 0, 0.8378], ["Rb", "4i", 0.4146, 0, 0.6511], ["Ge", "4i", 0.1152, 0, 0.1834], ["Te", "4i", 0.1035, 0, 0.4046], ["Te", "4i", 0.31, 0, 0.253], ["Se", "4g", 0, 0.2404, 0]], "relaxed_in": "r²SCAN+rVV10", "starting_structure": "a calculated one from the Open Quantum Materials Database"}, "values": {"filled_shells": {"Cs 5p": {"electrons_per_atom": 6.0, "centre_eV": -8.15, "lower_mark_eV": -8.3, "upper_mark_eV": -8.0}, "Rb 4p": {"electrons_per_atom": 6.0, "centre_eV": -10.78, "lower_mark_eV": -11.0, "upper_mark_eV": -10.5}, "Ge 4s": {"electrons_per_atom": 1.3, "centre_eV": -9.06, "lower_mark_eV": -13.5, "upper_mark_eV": -6.5}, "Ge 4p": {"electrons_per_atom": 2.4, "centre_eV": null, "lower_mark_eV": null, "upper_mark_eV": -2.2}, "Te 5s": {"electrons_per_atom": 1.8, "centre_eV": -9.77, "lower_mark_eV": -11.2, "upper_mark_eV": -6.3}, "Te 5p": {"electrons_per_atom": 4.7, "centre_eV": -0.97, "lower_mark_eV": -3.5, "upper_mark_eV": -0.2}, "Se 4p": {"electrons_per_atom": 4.6, "centre_eV": -2.34, "lower_mark_eV": -5.4, "upper_mark_eV": -0.6}}, "shares_within_0.3_eV_of_the_valence_band_top_percent": {"Te 5p": 87, "Se 4p": 9, "the rest": 3}, "shares_within_0.3_eV_of_the_conduction_band_bottom_percent": {"Ge 4s": 27, "Se 4p": 27, "Te 5p": 26, "Ge 4p": 7, "the rest": 13}, "shares_of_the_highest_filled_state_percent": {"Te 5p": 86, "Se 4p": 11, "Ge 4p": 1, "the rest": 2}, "shares_of_the_lowest_empty_state_percent": {"Se 4p": 27, "Ge 4s": 27, "Te 5p": 19, "Ge 4p": 8, "the rest": 19}}, "ground_state": {"method": "r²SCAN+rVV10", "program": "our DFT code", "energy_above_hull_meV_per_atom": 19, "magnetic_order": "none"}, "notes_on_the_results": {"notes": ["Part of Ge 4p lies far down, among the s bands, which pull its lower mark down to −11.5 eV, and can pull its centre too, which comes out at −4.63 eV, so neither is given as a value.", "The highest energy at which Cs 5p holds most of the states is −7.97 eV, and the next band begins 0.65 eV above that. The highest energy at which Rb 4p holds most of the states is −10.52 eV, with no empty range between that and the next filled states."]}, "run_times": {"this_property": ["Our DFT code, r²SCAN+rVV10 single point with density of states (12 atoms, 4×4×4 k-mesh, 9×9×9 k-mesh for the density of states): 35 s on 16 vCPUs (AMD EPYC)."]}}